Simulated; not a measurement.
{"formula": "HgCd2S3", "space_group": "Cmc2_1", "property": "point defect", "of": {"defect": "N on S's site", "site": ["S", "8b", 0.1679, 0.3351, 0.125]}, "method": {"name": "HSE06 supercell at one k-point, with the atoms held where r²SCAN+rVV10 left them after a search in PBEsol, and corrected for its size", "program": "VASP 6.6.1, with our DFT code for the band gap and the permittivities, and pydefect 0.10.1 for the correction"}, "notes": ["Charges from +3 to −1 were calculated, in a supercell of 48 atoms whose images lie 9.9 Å apart. There, at one mean-value k-point, away from Γ, VASP relaxed 18 defect structures with PBEsol, and then, with r²SCAN+rVV10, the best at each charge that the defect held. A relaxation stops, often at its first step in the second functional, once it is predicted to gain under 4 meV more in the first or 8 meV in the second, and that gain is counted. One that runs out of steps may have up to 50 meV left. The size correction (after Kumagai and Oba) uses a static permittivity of 11.0 to 12.2 by axis. Of two sites it is on the one that is lowest at a charge of −1, by 0.02 eV in PBEsol. Its other charges were started only there, and on another site its levels may differ.", "Only the nearest neighbours are listed, so longer bonds may be left out.", "The remaining notes are on the crystal's structure and ground state.", "Without spin–orbit coupling, a narrow gap in r²SCAN+rVV10 of a compound of Sb, Te, Hg or Tl can be too wide as well as too narrow."], "caution": "Some of these results are doubtful; see the notes after them.", "structure": {"cell": {"a": 12.447, "b": 7.189, "c": 6.767}, "sites": [["Hg", "4a", 0, 0.1678, 0], ["Cd", "8b", 0.1669, 0.3331, 0.4997], ["S", "4a", 0, 0.1683, 0.6216], ["S", "8b", 0.1679, 0.3351, 0.125]], "relaxed_in": "r²SCAN+rVV10", "starting_structure": "a calculated one from the Alexandria database"}, "values": {"host_band_gap_eV": 1.61, "stable_charges": null, "transition_levels": [{"charges": "+2/-1", "above_valence_band_eV": null, "below_conduction_band_eV": null}]}, "ground_state": {"method": "r²SCAN+rVV10", "program": "our DFT code", "energy_above_hull_meV_per_atom": 17, "magnetic_order": "none"}, "notes_on_the_results": {"notes": ["VASP then ran HSE06 on five of the defect's structures and on the perfect cell, with the atoms held. Those are the states that were stable in r²SCAN or might become so, and the hybrid hasn't tested any other charge. The valence-band top is the perfect cell's highest level, moved by r²SCAN's step from its k-point to the true top, and the gap of 1.6 eV is HSE06's by our DFT code. These values leave out spin–orbit coupling, which narrows the ground state's gap by 0.02 eV.", "The study in r²SCAN has these doubts. The closed shell at a charge of +1 came out unstable beside a stable open one, from whose structure it wasn't started. So a lower form or spin of it may have been missed, and its energy and levels aren't settled. The hybrid ran only on its structures, so a level beside a charge of +1 isn't settled here either.", "As the Fermi level rises through the gap, the defect's charge seems to go from +2 to −1. (+2/−1) isn't settled, and came out 0.52 eV above the valence-band top and 1.10 eV below the conduction-band bottom. It takes more than one electron at once (negative U), and there the charge +1 lies 0.72 eV higher and 0 lies 0.16 eV higher.", "Counting from the valence-band top, the study from r²SCAN+rVV10's energies, in the same gap, has (+2/−1) at 0.34 eV. Not all of that study's levels are settled.", "At a charge of −1, it has 1 Hg at 2.16 Å and 3 Cd at 2.18 Å, where S had 3 Cd at 2.53 Å and 1 Hg at 2.55 Å. At a charge of +2, with one unpaired electron and 74% of the atoms' spin on one N, it has 1 S at 1.66 Å, 1 Cd at 2.19 Å and 1 Hg at 2.21 Å, where S had 3 Cd at 2.53 Å and 1 Hg at 2.55 Å (of which 2 Cd are now 4.36 to 4.50 Å away), and lies 1.8 Å off the site, and one S atom has moved 0.7 Å towards the defect's site.", "At a charge of +3 at least one starting structure didn't settle, or rearranged the whole cell, and is left out."], "on_the_method": {"known_error": "Only two deep acceptors' levels were checked, which were 0.06 and 0.13 eV deeper than measured."}}, "run_times": {"this_property": ["Our DFT code, r²SCAN single point, 2 runs (12 atoms): 9 s (36 k-points) and 24 s (128 k-points) on 4 vCPUs (AMD EPYC).", "Our DFT code, r²SCAN single point with band energies, 2 runs (12 atoms, 36 k-points): 11 s (bands at 4 k-points) and 29 s (bands at 55 k-points) on 4 vCPUs (AMD EPYC).", "Our DFT code, HSE06 single point (12 atoms, 64 k-points): 2.5 min on 16 vCPUs (Intel Xeon).", "Our DFT code, r²SCAN single point with band energies (12 atoms, 64 k-points, bands at 4 k-points): 25 s on 4 vCPUs (Intel Xeon).", "Our DFT code, r²SCAN DFPT Γ-point phonons, permittivity and Born charges with their ground state (12 atoms, 96 k-points, 336-point k-mesh for the density and further k-points of its own for the field's response): 4.8 min on 16 vCPUs (Intel Xeon).", "pydefect, finite-size charge corrections, 26 runs: 2 to 3 s each on 4 vCPUs, summing to 55 s.", "Its runs, timed or not, include those on the perfect crystal, and the semilocal search for the defect's structures."]}}